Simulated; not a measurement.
{"formula": "RbTi2Br9", "space_group": "P2/c", "property": "point defect", "of": {"defect": "Br vacancy", "site": ["Br", "4g", 0.2944, 0.4022, 0.4541]}, "method": {"name": "HSE06 supercell at one k-point, with the atoms held where r²SCAN+rVV10 left them after a search in PBEsol, and corrected for its size", "program": "VASP 6.6.1, with our DFT code for the band gap and the permittivities, and pydefect 0.10.1 for the correction", "known_error": "Seven anion vacancies' levels were 0.5 eV from measured ones on average."}, "notes": ["The remaining notes are on the crystal's structure and ground state.", "The gap of a halide in r²SCAN+rVV10 is typically 25 to 35% too narrow, by our tests."], "caution": "Some of these results are doubtful; see the notes after them.", "structure": {"cell": {"a": 9.571, "b": 6.518, "c": 12.564, "beta": 113.09}, "sites": [["Rb", "2e", 0, 0.0856, 0.25], ["Ti", "4g", 0.3233, 0.245, 0.6321], ["Br", "2f", 0.5, 0.4571, 0.25], ["Br", "4g", 0.1067, 0.3985, 0.6534], ["Br", "4g", 0.2036, 0.0782, 0.0553], ["Br", "4g", 0.2944, 0.4022, 0.4541], ["Br", "4g", 0.4112, 0.0904, 0.8443]], "relaxed_in": "r²SCAN+rVV10", "starting_structure": "a guess, made by putting other elements into another crystal's structure, and relaxing or resizing it with learned potentials"}, "values": {"host_band_gap_eV": 2.69, "stable_charges": [1, 0], "transition_levels": [{"charges": "+1/0", "above_valence_band_eV": 1.61, "below_conduction_band_eV": 1.08}]}, "ground_state": {"method": "r²SCAN+rVV10", "program": "our DFT code", "energy_above_hull_meV_per_atom": 5, "magnetic_order": "none"}, "notes_on_the_results": {"notes": ["Charges from +1 to −1 were calculated, in a supercell of 48 atoms whose images lie 11.6 Å apart. There, at one mean-value k-point, away from Γ, VASP relaxed seven defect structures with PBEsol, and then, with r²SCAN+rVV10, the best at each charge that the defect held. A relaxation stops, often at its first step in the second functional, once it is predicted to gain under 4 meV more in the first or 8 meV in the second, and that gain is counted. One that runs out of steps may have up to 50 meV left. The size correction (after Kumagai and Oba) uses a static permittivity of 6.6 to 10.7 by axis. Of three sites it is on the one that is lowest at a charge of +1, by 0.02 and 0.08 eV in PBEsol. Its other charges were started only there, and on another site its levels may differ. Of the five sites that Br has, only three were calculated.", "VASP then ran HSE06 on three of the defect's structures and on the perfect cell, with the atoms held. Those are the states that were stable in r²SCAN or might become so, and the hybrid hasn't tested any other charge. The valence-band top is the perfect cell's highest level, moved by r²SCAN's step from its k-point to the true top, and the gap of 2.7 eV is HSE06's by our DFT code.", "As the Fermi level rises through the gap, the defect's charge goes from +1 to 0. (+1/0) lies 1.61 eV above the valence-band top and 1.08 eV below the conduction-band bottom. No negative state was found to be stable in the gap (though the crossing (0/−1) lies only 0.20 eV inside the conduction band).", "Counting from the valence-band top, the study from r²SCAN+rVV10's energies, in the same gap, has (+1/0) at 1.67 eV; (0/−1) at 2.55 eV. Not all of that study's levels are settled.", "At a charge of +1, its nearest Ti (at first 2.38 Å away) moves about 0.55 Å outwards. At a charge of 0, with one unpaired electron and 95% of the atoms' spin on two Ti, its nearest Ti (at first 2.38 Å away) moves about 0.5 Å outwards.", "At a charge of −1, HSE06 leaves a force of 1.2 eV/Å, net of any in the perfect cell, on an atom of a localised state that misses being stable by 0.20 eV, so that state might gain up to some tenths of an eV by relaxing.", "HSE06 often makes so wide a gap too narrow, by a few tenths of an eV or, in the widest, by over 2 eV, so levels may lie further from one edge or both than is given, and one just inside the true gap may be missed."]}, "run_times": {"this_property": ["Our DFT code, r²SCAN single point (24 atoms, 12 k-points): 10 s on 4 vCPUs (Intel Xeon).", "Our DFT code, r²SCAN single point (24 atoms, 60 k-points): 14 s on 16 vCPUs (Intel Xeon).", "Our DFT code, r²SCAN single point with band energies, 4 runs (24 atoms): from 10 s (45 k-points, bands at 4 k-points) to 16 s (12 k-points, bands at 55 k-points) on 16 vCPUs, summing to 54 s.", "Our DFT code, HSE06 single point with band energies (24 atoms, 12 k-points, bands at 3 k-points): 2.4 min on 32 vCPUs (Intel Xeon).", "Our DFT code, r²SCAN DFPT Γ-point phonons, permittivity and Born charges with their ground state (24 atoms, 24 k-points, further k-points of its own for the field's response): 94 s on 16 vCPUs (AMD EPYC).", "pydefect, finite-size charge corrections, 8 runs: 1 to 3 s each on 4 vCPUs, summing to 19 s.", "Its runs, timed or not, include those on the perfect crystal, and the semilocal search for the defect's structures."]}}